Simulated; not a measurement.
{"formula": "Sr2Zn2SnSi", "space_group": "P-6m2", "property": "relaxed structure and formation energy", "method": {"name": "r²SCAN", "program": "dft", "known_error": "On alloys and other crystals with few anions or none in our tests, it missed measured formation enthalpies by 0.05 eV per atom and volumes by 1.5% on average. Its competing phases and elements may have used any of our builds. Put on one zero, their energies agreed within 0.13 meV per atom in nine of ten, but about one magnetic run in fifty ended in another state."}, "notes": ["A learned potential took the relaxation's first steps, and DFT finished it. No distortion of lower symmetry was looked for, except any that an order of spins or orbitals brings, so the crystal may be unstable against one.", "The values with spin–orbit coupling rest on a further run, with no atom moved. All the others leave it out.", "The hull is built from a list of measured and predicted phases of these elements, in the same method. Most of those were relaxed by a learned potential and then loosely by DFT, which in a few left the potential's cell as it was.", "The states at the Fermi level are averaged over about 0.1 eV.", "A label such as Zn1 counts that element's sites, in the structure's order.", "Our list of phases has no other structure of this formula, so none was compared.", "r²SCAN puts grey tin, the reference for Sn, about 0.1 eV per atom too far below white tin, the metal (against the real difference in Mehl et al., arXiv:2010.07168). So a metal's formation energy can be about 0.1 eV too high for each Sn atom, as our fit to measured intermetallics also finds, with a wide scatter. That changes its energy above the hull only where elemental Sn is a competing phase."], "values": {"formation_energy_eV_per_atom": -0.54, "energy_above_hull_meV_per_atom": 30, "cohesive_energy_eV_per_atom": 2.95, "band_gap_eV": 0.0, "states_at_fermi_level_per_eV_per_atom": 0.23, "unenhanced_sommerfeld_coefficient_mJ_per_K2_per_mol_of_atoms": 0.53, "density_g_per_cm3": 4.8, "volume_Å3_per_atom": 26.12, "magnetic_order": "none", "formation_energy_with_spin_orbit_eV_per_atom": -0.54, "band_gap_with_spin_orbit_eV": 0.0, "states_at_fermi_level_with_spin_orbit_per_eV_per_atom": 0.22, "dimensions_of_bonding": 3, "is_polar": false, "nearest_neighbours_Å": {"Zn–Si": 2.57, "Zn–Sn": 2.57, "Sr–Zn": 3.38}, "neighbours": {"Sr": "6 Zn (3 at 3.38 and 3 at 3.50 Å), 3 Si at 3.38 Å and 3 Sn at 3.50 Å", "Zn1": "3 Si at 2.57 Å and 6 Sr at 3.38 Å", "Zn2": "3 Sn at 2.57 Å and 6 Sr at 3.50 Å", "Sn": "3 Zn at 2.57 Å and 6 Sr at 3.50 Å", "Si": "3 Zn at 2.57 Å and 6 Sr at 3.38 Å"}, "lowest_mixture_of_other_formulas": [{"formula": "SrZnSi", "space_group": "P6_3/mmc", "share_of_atoms": 0.5, "formation_energy_eV_per_atom": -0.519, "structure_is_from": "the Materials Project"}, {"formula": "SrZnSn", "space_group": "P6_3/mmc", "share_of_atoms": 0.5, "formation_energy_eV_per_atom": -0.62, "structure_is_from": "the Materials Project"}], "energy_above_that_mixture_meV_per_atom": 30}, "structure": {"cell": {"a": 4.448, "c": 9.147}, "sites": [["Sr", "2g", 0, 0, 0.2403], ["Zn", "1c", "1/3", "2/3", 0], ["Zn", "1f", "2/3", "1/3", 0.5], ["Sn", "1d", "1/3", "2/3", 0.5], ["Si", "1e", "2/3", "1/3", 0]], "relaxed_in": "r²SCAN", "before_relaxation": {"source": "a calculated one from the Open Quantum Materials Database", "space_group": "P-6m2", "cell": {"a": 4.487, "c": 9.041}, "sites": [["Sr", "2g", 0, 0, 0.2402], ["Zn", "1c", "1/3", "2/3", 0], ["Zn", "1f", "2/3", "1/3", 0.5], ["Sn", "1d", "1/3", "2/3", 0.5], ["Si", "1e", "2/3", "1/3", 0]]}}, "notes_on_the_results": {"notes": ["The formation energy is relative to fcc Sr (ferromagnetic in r²SCAN, unlike the real metal; the moments lower that metal by about 8 meV per Sr atom), hcp Zn, grey Sn and diamond Si.", "No lower state came from starting with parallel spins.", "It has no gap, as the valence and conduction bands overlap, by at least 0.55 eV.", "With spin–orbit coupling it has no gap, as the valence and conduction bands overlap by at least 0.69 eV. Without it there is none, as they overlap by at least 0.55 eV. The two overlaps come from different k-points, so a change in them needn't all be the coupling's."]}, "run_times": {"relaxation_and_ground_state": ["The learned potential PET-MAD, first guess at the structure, which DFT may not use (6 atoms): 12 s on 4 vCPUs (AMD EPYC).", "r²SCAN single point, 5 runs (6 atoms): from 6 s to 15 s (both of those: 256 k-points, spin-polarised, light settings) on 4 vCPUs (AMD EPYC), summing to 53 s.", "r²SCAN relaxation (6 atoms, 324 k-points, 5 steps): 10 s on 4 vCPUs (AMD EPYC).", "r²SCAN single point with band energies, 3 runs (6 atoms, 405 k-points): from 13 s (bands at 18 k-points) to 15 s (bands at 128 k-points) on 4 vCPUs (AMD EPYC), summing to 41 s.", "r²SCAN single point with band energies (6 atoms, 405 k-points, bands at 361 k-points): 10 s on 16 vCPUs (AMD EPYC).", "r²SCAN single point with density of states (6 atoms, 196 k-points, 1,568-point k-mesh for the density of states): 18 s on 4 vCPUs (AMD EPYC).", "r²SCAN+SOC single point with density of states (6 atoms, 196 k-points, 1,568-point k-mesh for the density of states): 12 s on 16 vCPUs (AMD EPYC).", "r²SCAN+SOC single point with band energies (6 atoms, 196 k-points, bands at 10 k-points): 22 s on 4 vCPUs (AMD EPYC).", "Together these used 16 vCPU-minutes."]}}